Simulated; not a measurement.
{"formula": "Pt2SnSe6", "space_group": "C2/m", "property": "relaxed structure and formation energy", "method": {"name": "r²SCAN+rVV10", "program": "dft", "known_error": "On layered crystals in our tests, it missed measured formation enthalpies by 0.08 eV per atom and volumes by 1.9% on average. Its competing phases and elements may have used any of our builds. Put on one zero, their energies agreed within 0.13 meV per atom in nine of ten, but about one magnetic run in fifty ended in another state."}, "notes": ["A learned potential took the relaxation's first steps, and DFT finished it. No distortion of lower symmetry was looked for, except any that an order of spins or orbitals brings, so the crystal may be unstable against one.", "The values with spin–orbit coupling rest on a further run, with no atom moved. All the others leave it out.", "The hull is built from a list of measured and predicted phases of these elements, in the same method. Most of those were relaxed by a learned potential and then loosely by DFT, which in a few left the potential's cell as it was.", "In our tests the cohesive energies of 22 transition metals missed by 0.4 eV per atom on average, and a compound carries its elements' errors in proportion.", "A label such as Se1 counts that element's sites, in the structure's order.", "The formation energy is relative to fcc Pt, grey Sn and trigonal Se.", "Our list of phases has no other structure of this formula, so none was compared."], "caution": "Some of these results are doubtful; see the notes after them.", "values": {"formation_energy_eV_per_atom": -0.461, "energy_above_hull_meV_per_atom": 1, "cohesive_energy_eV_per_atom": 4.01, "band_gap_eV": 0.68, "gap_is_direct": false, "least_direct_gap_eV": 1.23, "density_g_per_cm3": 7.73, "volume_Å3_per_atom": 23.47, "magnetic_order": "none", "formation_energy_with_spin_orbit_eV_per_atom": -0.455, "band_gap_with_spin_orbit_eV": 0.64, "least_direct_gap_with_spin_orbit_eV": 1.21, "dimensions_of_bonding": 2, "is_polar": false, "nearest_neighbours_Å": {"Pt–Se": 2.5, "Sn–Se": 2.69}, "neighbours": {"Pt": "6 Se (1 at 2.50, 1 at 2.51 and 4 at 2.52 Å) [PtSe₆ octahedron, angles 84 to 96°]", "Sn": "6 Se (2 at 2.69 and 4 at 2.70 Å) [SnSe₆ octahedron, angles 84 to 96°]", "Se1": "2 Pt at 2.52 Å and 1 Sn at 2.69 Å", "Se2": "3 Pt (1 at 2.50 and 2 at 2.52 Å)", "Se3": "1 Pt at 2.51 Å and 2 Sn at 2.70 Å"}, "shortest_distances_of_other_pairs_Å": {"Pt–Pt": 3.68, "Sn–Sn": 3.75, "Pt–Sn": 3.75}, "lowest_mixture_of_other_formulas": [{"formula": "PtSnSe4", "space_group": "P-1", "share_of_atoms": 0.667, "formation_energy_eV_per_atom": -0.472, "structure_is_from": "our own calculations"}, {"formula": "PtSe2", "space_group": "P-3m1", "share_of_atoms": 0.333, "formation_energy_eV_per_atom": -0.443, "structure_is_from": "the Materials Project"}], "energy_above_that_mixture_meV_per_atom": 1}, "structure": {"cell": {"a": 11.86, "b": 3.745, "c": 10.378, "beta": 113.6}, "sites": [["Pt", "4i", 0.3312, 0, 0.6642], ["Sn", "2a", 0, 0, 0], ["Se", "4i", 0.0136, 0, 0.2655], ["Se", "4i", 0.3229, 0, 0.4195], ["Se", "4i", 0.3217, 0, 0.9018]], "relaxed_in": "r²SCAN+rVV10", "before_relaxation": {"source": "a guess, made by putting other elements into another crystal's structure, and relaxing or resizing it with learned potentials", "space_group": "C2/m", "cell": {"a": 12.257, "b": 3.789, "c": 10.603, "beta": 114.74}, "sites": [["Pt", "4i", 0.3334, 0, 0.6653], ["Sn", "2a", 0, 0, 0], ["Se", "4i", 0.0163, 0, 0.2632], ["Se", "4i", 0.3165, 0, 0.4208], ["Se", "4i", 0.3268, 0, 0.8997]]}}, "notes_on_the_results": {"notes": ["With a gap as narrow as this crystal's, r²SCAN+rVV10 can put the wrong valley lowest, as it does in Ge.", "Through its 6 Se, Pt shares edges with 4 Pt and 2 Sn. Through its 6 Se, Sn shares edges with 4 Pt and 2 Sn.", "The strongest bonds, judged by their lengths, form layers, and the shortest contact between those is Se–Se at 3.65 Å.", "The relaxed crystal is itself among the listed phases, one built by analogy with a form of Pt₂SnS₆.", "No moments survive from a start with parallel spins.", "The band gap is indirect, from Γ to a point near k = (0, 0.3, 0). The least direct gap lies at a point near k = (0, 0, 0.33). Here k is in the reciprocal axes of the conventional cell.", "At its size, the gap in r²SCAN+rVV10 is typically 20 to 40% too narrow, by our tests, and can be under half the real one."]}, "run_times": {"relaxation_and_ground_state": ["The learned potential PET-MAD, first guess at the structure, which DFT may not use (9 atoms): 14 s on 4 vCPUs (AMD EPYC).", "r²SCAN+rVV10 single point, 3 runs (9 atoms): from 11 s (36 k-points, spin-polarised) to 19 s (200 k-points) on 4 vCPUs (AMD EPYC), summing to 43 s.", "r²SCAN+rVV10 relaxation, 2 runs (9 atoms): 10 s (180 k-points, 2 steps) and 14 s (120 k-points, 7 steps) on 16 vCPUs (AMD EPYC).", "r²SCAN+rVV10 single point with band energies, 2 runs (9 atoms, 120 k-points): 11 s (bands at 43 k-points) and 13 s (bands at 179 k-points) on 16 vCPUs (AMD EPYC).", "r²SCAN+rVV10 single point with band energies (9 atoms, 120 k-points, bands at 27 k-points): 14 s on 4 vCPUs (AMD EPYC).", "r²SCAN+rVV10+SOC single point with band energies (9 atoms, 54 k-points, bands at 12 k-points): 13 s on 16 vCPUs (AMD EPYC).", "Together these used 21 vCPU-minutes."]}}